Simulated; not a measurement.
{"formula": "Ba3GaS4Cl", "space_group": "Pnma", "property": "Bader charges", "method": {"name": "r²SCAN+rVV10, with Bader's analysis of the density", "program": "our DFT code", "known_error": "In our tests on over 100 crystals, our DFT code's and VASP's mean charges of an element differed by 0.01 e in the median, and by about 0.3 e at most, in perchlorates, where our DFT code's match a calculation with all the electrons."}, "notes": ["A Bader charge is not an oxidation state: in a salt it's usually smaller, and in an alloy it also counts how the atoms share the space.", "Our own script averages the atoms' charges, and gives any maximum of the density on a bond between two like atoms of a non-metal or metalloid to those atoms.", "The remaining notes are on the crystal's structure and ground state.", "The gap in r²SCAN+rVV10 is typically 20 to 30% too narrow, by our tests."], "structure": {"cell": {"a": 12.261, "b": 9.573, "c": 8.411}, "sites": [["Ba", "4c", 0.0186, 0.25, 0.0865], ["Ba", "8d", 0.1676, 0.0195, 0.5833], ["Ga", "4c", 0.3934, 0.25, 0.8104], ["S", "4c", 0.2119, 0.25, 0.8621], ["S", "4c", 0.4932, 0.25, 0.0366], ["S", "8d", 0.0736, 0.5478, 0.1873], ["Cl", "4c", 0.2685, 0.25, 0.3316]], "relaxed_in": "r²SCAN+rVV10", "starting_structure": "a measured one from the Crystallography Open Database"}, "values": {"mean_charges_e": {"Ba": 1.52, "Ga": 1.27, "S": -1.25, "Cl": -0.84}, "mean_basin_volumes_Å3": {"Ba": 26.5, "Ga": 11.4, "S": 31.1, "Cl": 31.5}}, "ground_state": {"method": "r²SCAN+rVV10", "program": "our DFT code", "energy_above_hull_meV_per_atom": 0, "magnetic_order": "none"}, "run_times": {"this_property": ["Our DFT code, r²SCAN+rVV10 single point with Bader charges (36 atoms, 54 k-points): 28 s on 16 vCPUs (AMD EPYC)."]}}